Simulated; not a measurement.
{"formula": "Y3Ru3Al", "space_group": "Cmcm", "property": "electric field gradients and quadrupole couplings", "method": {"name": "r²SCAN", "program": "dft", "known_error": "In our tests on 74 crystals, 83 quadrupole couplings of various elements lay typically 10% from the measured ones, and within 25% four times in five, though small ones can be far off."}, "notes": ["The gradients are for atoms at rest. Vzz is the tensor's principal value of largest size. A coupling is the size of eQVzz/h, for the isotope's tabulated quadrupole moment Q (Stone, IAEA, INDC(NDS)-0833, 2021). A site's number counts its element's sites in the structure's order."], "caution": "Some of these results are doubtful; see the notes after them.", "structure": {"cell": {"a": 4.173, "b": 10.381, "c": 13.365}, "sites": [["Y", "4c", 0, 0.0096, 0.25], ["Y", "8f", 0, 0.2976, 0.1052], ["Ru", "4c", 0, 0.7132, 0.25], ["Ru", "8f", 0, 0.4148, 0.5939], ["Al", "4a", 0, 0, 0]], "relaxed_in": "r²SCAN", "starting_structure": "a calculated one from the Alexandria database"}, "values": {"sites": {"Y1": {"Vzz_1e21_V_per_m2": -1.74, "asymmetry": 0.59}, "Y2": {"Vzz_1e21_V_per_m2": -7.7, "asymmetry": 0.43}, "Ru1": {"Vzz_1e21_V_per_m2": -6.26, "asymmetry": 0.69, "isotope": "101Ru", "quadrupole_coupling_size_MHz": 69.7, "highest_NQR_line_MHz": 19.4}, "Ru2": {"Vzz_1e21_V_per_m2": -8.2, "asymmetry": 0.92, "isotope": "101Ru", "quadrupole_coupling_size_MHz": 91.2, "highest_NQR_line_MHz": 24.4}, "Al": {"Vzz_1e21_V_per_m2": 4.23, "asymmetry": 0.59, "Vzz_axis": "at 89° to its shortest bond (to Ru)", "isotope": "27Al", "quadrupole_coupling_size_MHz": 15.0, "highest_NQR_line_MHz": 4.25}}}, "ground_state": {"method": "r²SCAN", "program": "dft", "energy_above_hull_meV_per_atom": 3, "magnetic_order": "none"}, "notes_on_the_results": {"notes": ["By Löwdin's projections, Al's p orbital along the axis of Vzz holds 0.69 electrons, and the two across it 0.81 each on average. These counts move charge from anions to cations, so they compare only between sites with like neighbours, and to about 0.03 electron. In our tests an imbalance of under 0.2 electron followed the gradient poorly.", "At Y1, Y2, Ru1 and Ru2, a coarser mesh of k-points may change the gradient by up to a quarter, or by 0.04 × 10²¹ V/m² where it is small.", "Where the asymmetry is near 1, Vzz's sign and axis say little."]}, "run_times": {"this_property": ["r²SCAN single point with electric field gradients, 2 runs (14 atoms): 12 s (324 k-points) and 18 s (648 k-points) on 16 vCPUs (AMD EPYC).", "r²SCAN single point (14 atoms, 324 k-points): 20 s on 16 vCPUs (AMD EPYC).", "Together these used 13 vCPU-minutes."]}}